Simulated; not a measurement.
{"formula": "Sc3InC", "space_group": "Pm-3m", "property": "Seebeck coefficient against doping and temperature", "of": {"carriers": "holes"}, "method": {"name": "Boltzmann equation at a constant relaxation time, on HSE06's bands with spin–orbit coupling, as our own script fitted them to its levels and r²SCAN's", "program": "The DFT code and BoltzTraP2 26.3.1", "known_error": "In our tests on five undoped semimetals at 300 K, it had the wrong sign in two, and missed the measured coefficients by 8 to 79 μV/K, while it gave another, Fe₂VAl, a false gap of about 1 eV. In later tests with the DFT code on ScAs and WSi₂, whose bands overlap by over 1 eV, it had the right signs, and missed their small coefficients by up to 7 μV/K. Our only test on a doped crystal whose bands overlap by over 0.1 eV in r²SCAN was Cu₃SbSe₄, which is really a semiconductor, and there it missed measured coefficients by up to 370 μV/K."}, "notes": ["BoltzTraP2 interpolated the bands from 170 k-points that symmetry leaves distinct, and misses further points near the edges by about 1 meV.", "Each mass is that of one parabolic band with as many holes and the same conductivity or Seebeck coefficient. Those are of the holes alone, and count the undoped crystal's own among them.", "While one sign of carrier conducts, the coefficient depends on how the relaxation time changes with energy, and not on its length. The second set of values has scattering in proportion to the density of states, which in doped crystals missed measurements by more, nearly always falling short, and sometimes had the wrong sign. Among undoped semimetals it had the measured sign in CoSi, NbP, NbAs, TaAs and ScAs, but on r²SCAN's bands not in Fe₂VAl.", "Doping only moves the Fermi level in the static crystal's bands, which is crude at 10²¹ per cm³. Phonon drag and polarons are left out, and whether the crystal can be so doped or so heated isn't calculated."], "caution": "Some of these results are doubtful; see the notes after them.", "structure": {"cell": {"a": 4.543}, "sites": [["Sc", "3c", 0, 0.5, 0.5], ["In", "1a", 0, 0, 0], ["C", "1b", 0.5, 0.5, 0.5]], "relaxed_in": "r²SCAN", "starting_structure": "a calculated one from the Materials Project"}, "values": {"net_doping_per_cm3": [1e+18, 1e+19, 1e+20, 1e+21], "seebeck_coefficient_microvolt_per_K": {"300 K": [-32, -31, -6, 38], "600 K": [-28, -26, 1, 70], "900 K": [-13, -11, 12, 93]}, "seebeck_coefficient_with_scattering_by_density_of_states_microvolt_per_K": {"300 K": [27, 27, 25, -16], "600 K": [28, 28, 24, -18], "900 K": [22, 21, 18, -13]}, "conductivity_over_relaxation_time_1e18_per_ohm_m_s": {"300 K": [14, 13, 12, 40], "600 K": [16, 15, 15, 39], "900 K": [19, 19, 19, 38]}, "undoped_seebeck_coefficient_microvolt_per_K": {"300 K": -33, "600 K": -28, "900 K": -13}, "undoped_seebeck_coefficient_with_scattering_by_density_of_states_microvolt_per_K": {"300 K": 27, "600 K": 28, "900 K": 22}, "undoped_conductivity_over_relaxation_time_1e18_per_ohm_m_s": {"300 K": 14, "600 K": 16, "900 K": 19}, "undoped_carriers_of_each_sign_per_cm3": {"300 K": 8.4e+19, "600 K": 1.2e+20, "900 K": 1.8e+20}, "fermi_level_below_the_valence_band_top_eV": {"300 K": [0.16, 0.17, 0.21, 0.49], "600 K": [0.18, 0.18, 0.22, 0.47], "900 K": [0.19, 0.2, 0.22, 0.44]}, "conductivity_mass_in_electron_masses": {"300 K": [0.4, 0.41, 0.43, 0.7], "600 K": [0.45, 0.45, 0.47, 0.72], "900 K": [0.53, 0.53, 0.55, 0.76]}, "seebeck_mass_in_electron_masses": {"300 K": [0.42, 0.42, 0.44, 1.3], "600 K": [0.5, 0.5, 0.54, 1.2], "900 K": [0.66, 0.66, 0.71, 1.2]}, "highest_power_factor_over_relaxation_time_1e10_W_per_m_K2_s": {"300 K": 5.7, "600 K": 19, "900 K": 33}, "doping_at_that_power_factor_per_cm3": {"300 K": 1e+21, "600 K": 1e+21, "900 K": 1e+21}, "seebeck_coefficient_at_that_power_factor_microvolt_per_K": {"300 K": 38, "600 K": 70, "900 K": 93}, "overlap_of_these_bands_eV": 0.28}, "ground_state": {"method": "r²SCAN", "program": "dft", "energy_above_hull_meV_per_atom": 0, "magnetic_order": "none"}, "notes_on_the_results": {"notes": ["The bands are r²SCAN's, corrected by a fit to HSE06's own levels at 42 k-points. Near the edges the fit misses a point that is left out of it by about 2 meV, on average.", "The bands have an overlap of 0.28 eV, against an overlap of 0.16 eV in r²SCAN with spin–orbit coupling. A narrow gap or an overlap can change much with the method, and these results with it.", "Within 0.3 eV of their top, the valence bands have maxima at Γ (one valley).", "If the real crystal has a gap, even HSE06 may leave it too narrow or closed, since the structure was relaxed without one, which can move the bonds that set it.", "The undoped crystal's own electrons and holes change the coefficient by 10 μV/K or more up to 10²⁰ per cm³ at 300 K, up to 10²⁰ at 600 K and up to 10²⁰ at 900 K, and the second set's often at heavier doping and lower temperature too. Those values, of which some even have their sign reversed, hang on the overlap, and on giving electrons and holes the same relaxation time.", "The undoped values hang on the overlap, and the coefficient above all on the assumption that electrons and holes have the same relaxation time. At 300, 600 and 900 K the two sets disagree even in its sign, so the bands alone don't settle it.", "The highest power factor is sought among the dopings of 10¹⁷ to 10²¹ per cm³ that give the coefficient the carriers' own sign, and leave the Fermi level within 0.5 eV of the overlap. At 300, 600 and 900 K it is still rising at one of those limits. At 300, 600 and 900 K its coefficient is under 100 μV/K in size, so the carriers' own conduction of heat would leave a poor thermoelectric."]}, "run_times": {"this_property": ["r²SCAN+SOC single point with band energies, 4 runs (5 atoms, 9×9×9 k-mesh): from 11 s (bands at 11 k-points) to 14 s (bands at 28 k-points) on 4 vCPUs (AMD EPYC), summing to 50 s.", "r²SCAN+SOC single point with band energies, 3 runs (5 atoms, 9×9×9 k-mesh): from 7 s (bands at 56 k-points) to 11 s (bands at 36 k-points) on 16 vCPUs (AMD EPYC), summing to 26 s.", "Gaussian-process model of a hybrid's correction to the bands, 3 runs: 1 s each on 4 vCPUs (AMD EPYC), summing to 3 s.", "HSE06+SOC single point with band energies, 2 runs (5 atoms, 5×5×5 k-mesh, light settings): 6.4 min (bands at 14 k-points) and 7.3 min (bands at 18 k-points) on 16 vCPUs (AMD EPYC).", "BoltzTraP2, band interpolation and Boltzmann transport (5 atoms, 5 bands, 170 irreducible k-points): 16 s on 4 vCPUs (AMD EPYC).", "BoltzTraP2, band interpolation and search for valleys (5 atoms, 5 bands, 170 irreducible k-points): 11 s on 4 vCPUs (AMD EPYC).", "Together these used 3.8 vCPU-hours."]}}